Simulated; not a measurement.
{"formula": "ReCl3", "space_group": "R-3m", "property": "refractive index and optical absorption", "method": {"name": "r²SCAN+rVV10 by independent particles, moved to HSE06's gap, without excitons, local fields, phonons or spin–orbit coupling", "program": "dft", "known_error": "In our tests on 54 crystals with direct gaps over 1.2 eV, it missed the refractive index measured below the gap by 3% on average, while Abbe numbers were about a quarter too high, and absorption near the edge was often only half the measured."}, "notes": ["Local fields would lower the index and the absorption most for light polarised perpendicular to its layers. In our tests on four layered semiconductors, that index less the one within the layers was 0.2 to 0.6 too high, so a large birefringence may be half the real one, and a small one many times too small or of the wrong sign. If p, d or f levels of Re form a band edge, spin–orbit coupling mixes them, which can brighten a weak or forbidden transition, though not one that parity forbids, and can shrink the spread between polarisations.", "The onsets share the error of HSE06's gap. We have no test on such crystals, and in our tests on other compounds of early transition metals HSE06 was usually wider than the measured gap, mostly an edge of absorption, by 0.4 to 1.0 eV.", "Coordinates of k are in the reciprocal axes of the conventional cell."], "caution": "Some of these results are doubtful; see the notes after them.", "values": {"refractive_index_at_long_wavelengths": 2.47, "electronic_permittivity": 6.11, "refractive_index_at_589_nm": 1.45, "refractive_index_at_589_nm_by_polarisation": {"across c": 0.94, "along c": 2.47}, "birefringence_at_long_wavelengths": 0.242, "birefringence_at_589_nm": 1.529, "abbe_number": null, "onset_of_direct_absorption_at_1_per_μm_eV": 1.56, "onset_above_band_gap_eV": 0.04, "onset_of_direct_absorption_at_10_per_μm_eV": 1.56, "direct_absorption_at_589_nm_per_μm": 22, "efficiency_of_an_ideal_solar_cell_0.5_μm_thick_by_direct_absorption_percent": 28.3}, "structure": {"cell": {"a": 10.215, "c": 20.3}, "sites": [["Re", "18h", 0.0787, 0.9213, 0.2742], ["Cl", "18h", 0.1059, 0.8941, 0.1657], ["Cl", "18h", 0.1059, 0.8941, 0.3887], ["Cl", "18h", 0.1569, 0.8431, 0.7235]], "relaxed_in": "r²SCAN+rVV10", "starting_structure": "a measured one from the Crystallography Open Database"}, "ground_state": {"method": "r²SCAN+rVV10", "program": "dft", "energy_above_hull_meV_per_atom": 0, "magnetic_order": "none"}, "notes_on_the_results": {"notes": ["Every transition is moved up by 0.51 eV, which makes the least direct gap 1.56 eV, as in HSE06. The band gap in HSE06 is 1.52 eV, and without phonons nothing is absorbed between the two.", "The transition across r²SCAN+rVV10's least direct gap, at a point near k = (0.25, 0.5, 0.4), is weak: its Kane energy 2|p|²/m is 0.08 eV, as a mean over polarisations (0.12 across c and 0.00 along c). That is summed over the 2 transitions within about 0.03 eV of the lowest. The first transition at that point whose mean Kane energy is 1 eV or more lies 1.86 eV higher. But absorption is strong just above that gap, so the transition across the least direct gap doesn't describe the edge.", "Some polarisation reaches 1 per μm at 1.56 eV, and at 2.06 eV all of them do, a spread of 0.50 eV. By axis, it is first reached at 1.56 eV across c and 2.06 eV along c.", "Up to 9 eV, the mean ε₂, smoothed, has 8 peaks, of which the lowest in energy and the most prominent are 2.7 at 1.6 eV, 5.7 at 4.0 eV, 6.5 at 5.4 eV and 5.6 at 7.6 eV.", "Light of 589 nm lies above the direct gap, so the index there is the real part of a complex one, which we haven't tested and which can change fast with the wavelength. The mean index doesn't rise from 656 nm to 486, where it is 2.85 and 2.44, so it has no Abbe number.", "The mean indices, the absorption, its onsets and the efficiency are from n and k averaged over the three principal polarisations, whose permittivities are the eigenvalues of the complex tensor. The electronic permittivity is the mean of those eigenvalues in the static limit, and so needn't be the mean index squared. At 589 nm the three polarisations have indices of 0.94, 0.94 and 2.47, and coefficients 4πk/λ of 32, 32 and 0.27 per μm. Where the polarisations differ much, a real film or powder can be far from their mean, depending on its grains' size and orientation. Strong transitions at lower photon energies push at least one polarisation's ε₁ near or below zero there. Local fields and those transitions' lifetimes would move and weaken that resonance, so the values at this wavelength are only rough.", "Sunlight (AM1.5G) offers 28.4 mA/cm² above the band gap of 1.52 eV, of which a film 500 nm thick on a mirror, with no reflection at its front, absorbs 25.3. With only the radiative loss of a perfect absorber with that gap, a film's efficiency would be 28.3%.", "Spin–orbit coupling, which is left out, narrows the least direct gap by 0.09 eV, and may move the onsets by as much.", "The remaining notes are on the crystal's structure and ground state.", "At its size, the gap in r²SCAN+rVV10 is typically 20 to 40% too narrow, by our tests, and can be under half the real one."]}, "run_times": {"this_property": ["HSE06 single point with band energies (24 atoms, 3×3×3 k-mesh, bands at 5 k-points): 77 s on 16 vCPUs (AMD EPYC).", "r²SCAN+rVV10 single point with independent-particle optics, 2 runs (24 atoms, 32 k-points): 49 s (1 k-point for the optics, 66 empty bands) and 26 min (141 empty bands) on 4 vCPUs (AMD EPYC).", "Together these used 2.1 vCPU-hours."]}}